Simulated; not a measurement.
{"formula": "Cu3(PO4)2", "space_group": "P2_1/c", "property": "electric field gradients and quadrupole couplings", "method": {"name": "r²SCAN+U (U = 3 eV on Cu)", "program": "dft", "known_error": "In our tests on 74 crystals, none a known magnet or with a U, 83 quadrupole couplings lay typically 10% from the measured ones, but small ones can be far off, and in four salts with nearly degenerate d orbitals Fe's Mössbauer splittings were mostly 1.6 to 3 times too large."}, "notes": ["The gradients are for atoms at rest. Vzz is the tensor's principal value of largest size. A coupling is the size of eQVzz/h, for the isotope's tabulated quadrupole moment Q (Stone, IAEA, INDC(NDS)-0833, 2021). A site's number counts its element's sites in the structure's order.", "The gradients are those of the magnetic state, whose order, uneven filling of the orbitals or slight distortion can give a site a gradient or an asymmetry that the structure's symmetry forbids. Where it makes a site's atoms differ, the largest is given. An NQR line leaves out the hyperfine field of that order, which would split it.", "The remaining notes are on the crystal's structure and ground state.", "In our tests on ten oxides and oxychlorides of divalent Cu, the gap in r²SCAN with a U missed measured ones by 0.4 eV on average, and was from 1.0 too narrow to 0.4 too wide.", "r²SCAN+U can choose the wrong magnetic order, or give one to a crystal that really has none."], "caution": "Some of these results are doubtful; see the notes after them.", "structure": {"cell": {"a": 5.244, "b": 11.342, "c": 4.952, "beta": 111.72}, "sites": [["Cu", "2a", 0, 0, 0], ["Cu", "4e", 0.3691, 0.1577, 0.7397], ["P", "4e", 0.2439, 0.6166, 0.1123], ["O", "4e", 0.0142, 0.1847, 0.4228], ["O", "4e", 0.2394, -0.0001, 0.7816], ["O", "4e", 0.2792, 0.5841, 0.8245], ["O", "4e", 0.5052, 0.6836, 0.3093]], "relaxed_in": "r²SCAN+U (U = 3 eV on Cu)", "starting_structure": "a guess, made by putting other elements into another crystal's structure, and relaxing or resizing it with learned potentials"}, "values": {"sites": {"Cu1": {"Vzz_1e21_V_per_m2": -12.0, "asymmetry": 0.13, "Vzz_axis": "at 88° to its shortest bond (to O)", "isotope": "63Cu", "quadrupole_coupling_size_MHz": 63.7, "highest_NQR_line_MHz": 32.0}, "Cu2": {"Vzz_1e21_V_per_m2": 23.1, "asymmetry": 0.51, "Vzz_axis": "towards a neighbouring O", "isotope": "63Cu", "quadrupole_coupling_size_MHz": 123, "highest_NQR_line_MHz": 64.0}, "P": {"Vzz_1e21_V_per_m2": -2.52, "asymmetry": 0.7}, "O1": {"Vzz_1e21_V_per_m2": 9.24, "asymmetry": 0.37, "isotope": "17O", "quadrupole_coupling_size_MHz": 5.72, "highest_NQR_line_MHz": 1.67}, "O2": {"Vzz_1e21_V_per_m2": -10.5, "asymmetry": 0.73, "isotope": "17O", "quadrupole_coupling_size_MHz": 6.49, "highest_NQR_line_MHz": 1.8}, "O3": {"Vzz_1e21_V_per_m2": 9.1, "asymmetry": 0.92, "isotope": "17O", "quadrupole_coupling_size_MHz": 5.63, "highest_NQR_line_MHz": 1.51}, "O4": {"Vzz_1e21_V_per_m2": 8.9, "asymmetry": 0.81, "isotope": "17O", "quadrupole_coupling_size_MHz": 5.51, "highest_NQR_line_MHz": 1.5}}}, "ground_state": {"method": "r²SCAN+U", "program": "dft", "energy_above_hull_meV_per_atom": 6, "magnetic_order": "antiferromagnetic", "kind_of_order_is_decided_in_this_method": false}, "notes_on_the_results": {"notes": ["By Löwdin's projections, Cu1's d orbitals hold 9.25 electrons, and dxy + dx²−y² − (dxz + dyz)/2 − dz² is −0.67, with z along the axis of Vzz; Cu2's d orbitals hold 9.22 electrons, and dxy + dx²−y² − (dxz + dyz)/2 − dz² is +0.67, with z along the axis of Vzz. These counts move charge from anions to cations, so they compare only between sites with like neighbours, and to about 0.03 electron. A positive imbalance makes Vzz more positive, but uneven p orbitals, which aren't counted, often outweigh it.", "Where the asymmetry is near 1, Vzz's sign and axis say little.", "The remaining notes are on the crystal's structure and ground state.", "The crystal lies 6 meV per atom above another structure of this formula, one from the Materials Project in space group P-1.", "The magnetic order is undecided, since the lowest states are too close to rank with confidence.", "The gap depends on the order: in r²SCAN+U and on the same k-points, another state, with a net moment of 1.0 μB per formula unit, has a gap that is 0.16 eV narrower.", "The electrons with a U may settle in several states, and this is the lowest that a search found in this cell."]}, "run_times": {"this_property": ["r²SCAN+U single point with electric field gradients (26 atoms, 140 k-points, spin-polarised): 66 s on 16 vCPUs (AMD EPYC).", "r²SCAN+U single point (26 atoms, 140 k-points, spin-polarised): 89 s on 16 vCPUs (AMD EPYC).", "Together these used 41 vCPU-minutes."]}}